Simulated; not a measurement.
{"formula": "RhPt12Ga3", "space_group": "P4/mmm", "property": "Bader charges", "method": {"name": "r²SCAN, with Bader's analysis of the density", "program": "our DFT code", "known_error": "In our tests on over 100 crystals, our DFT code's and VASP's mean charges of an element differed by 0.01 e in the median, and by about 0.3 e at most, in perchlorates, where our DFT code's match a calculation with all the electrons."}, "notes": ["Sites are numbered by element in the order of the structure's list, and are given only where an element's atoms differ by 0.05 e or more.", "A Bader charge is not an oxidation state: in a salt it's usually smaller, and in an alloy it also counts how the atoms share the space.", "Our own script averages the atoms' charges, and gives any maximum of the density on a bond between two like atoms of a non-metal or metalloid to those atoms.", "Electrons between the atoms, as in an electride, count as an atom's unless the density has a maximum there.", "The values leave out spin–orbit coupling.", "The remaining notes are on the crystal's structure and ground state.", "The magnetic orders were compared without spin–orbit coupling, which is strong on Rh, and can change which is lowest.", "r²SCAN can give a metal moments that are too large, or that the real one lacks, and can choose the wrong order."], "values": {"mean_charges_e": {"Rh": 0.33, "Pt": -0.28, "Ga": 1.0}, "charges_of_unlike_sites_e": {"Pt1": -0.13, "Pt2": -0.33, "Pt3": -0.32, "Pt4": -0.22, "Pt5": -0.34}, "mean_basin_volumes_Å3": {"Rh": 13.4, "Pt": 16.3, "Ga": 10.2}}, "structure": {"cell": {"a": 3.919, "c": 15.587}, "sites": [["Rh", "1a", 0, 0, 0], ["Pt", "1c", 0.5, 0.5, 0], ["Pt", "1d", 0.5, 0.5, 0.5], ["Pt", "2h", 0.5, 0.5, 0.2499], ["Pt", "4i", 0, 0.5, 0.1257], ["Pt", "4i", 0, 0.5, 0.3748], ["Ga", "1b", 0, 0, 0.5], ["Ga", "2g", 0, 0, 0.2519]], "relaxed_in": "r²SCAN", "starting_structure": "a calculated one from the Alexandria database"}, "ground_state": {"method": "r²SCAN", "program": "our DFT code", "energy_above_hull_meV_per_atom": 32, "magnetic_order": "ferromagnetic"}, "run_times": {"this_property": ["Our DFT code, r²SCAN single point with Bader charges (16 atoms, 1,152 k-points, spin-polarised): 2.9 min on 16 vCPUs (Intel Xeon)."]}}